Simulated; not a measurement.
{"title": "the first reaction of F₂ near the Si–Si dimer bond of (*Ge)₂(*SiF)SiF, on Si(100)-(2×1), with one F on each dimer atom", "sort": "an etchant's first reaction at a bond", "process": "chemical etching, by neutral molecules or atoms in a vacuum, with no ions, light or solvent", "equation": "the surface + F₂(g) → F (on a further Si42) + F (on a further Si43 and a further Si51), with the surface's Si43–Si51 parted", "notation": "A star marks an atom that is bound to the rest of the solid, a dot a dangling bond, and (g) one molecule or atom in the gas.", "surface": "Si(100)-(2×1), with one F on each dimer atom. Ge took the place of two of the Si atoms that bind the reacting atom to the solid.", "molecules": ["F₂, fluorine"], "method": {"slab": "The slab was cut from the bulk crystal, with 7 atomic layers and an H-capped back. The lowest 2 layers and their H are held. For this record DFT relaxed all but the 32 held atoms of the slab's 80 (Ge₂Si₅₄H₁₆F₈), in a periodic cell of 10.87 by 10.87 Å at 90° (1.18 nm²) that is 25 Å high.", "dft": "Plane-wave PAW DFT, with a cutoff of 570 eV (around which the plane waves fade out), a 2×2 mesh of k-points shifted from Γ by 0.5 and 0.5 of a step, Gaussian smearing of 0.01 eV and a dipole correction. Each gas is one molecule in a box, at the same cutoff. Structures were converged on r²SCAN+rVV10's own forces, to 0.03 eV/Å unless a doubt says otherwise, by our optimiser, in which a learned potential only chooses the next point. Each energy is then a single point with a search for lower electronic states, magnetic ones included. The values in HSE06-D3(BJ), rev-vdW-DF2 and RPBE are such single points on r²SCAN+rVV10's structures, and not those methods' own minima or saddles. RPBE has no dispersion term, so can put a state that dispersion binds, as it does a large adsorbed molecule, far too high.", "search": "Paths were searched with the potential PET-MAD (PET-MAD-S 1.6, learned from r²SCAN without spin), with D3(BJ) added. From 3 choices of reacting atoms it relaxed 80 poses with the bonds half made, tried to climb from 16 of them to saddles, and drove the bonds from 10 other starts, and found 10 paths, repeats included. The choices were of these sorts: end on; side on. 2 of the lowest paths were then tried in DFT. The record gives one that runs downhill from the gas if there is one, and otherwise the lowest, preferring those without side reactions. A lower path, or another reaction altogether, may exist. Any barrier between the gas and the path's start wasn't searched for in DFT. Beside those counts, a second search from 40 new starts, with another learned potential, offered DFT no further path. Paths that begin after some other reaction were refused.", "zero_point_terms": "They are harmonic, from the vibrations of 9 atoms at and around the reacting bonds, with all the others held.", "warnings": "The optimiser's points go through the program's interface for dynamics, which can warn of a trajectory's energy whenever the search jumps to an unrelated structure. A real change of electronic state at a given structure shows against its single point, and is then listed as a doubt."}, "known_errors": ["Where 17 saddles from the same search were set against experiments, mostly for small molecules on silicon and metals, r²SCAN+rVV10's energy from the gas was off by 0.38 eV on average (70% of their mean size), and too low in 16. Against seven measured activation energies of eliminations from silanes, halodisilanes and germanes in the gas, r²SCAN+rVV10 with zero-point terms was off by 0.18 eV on average (8%), and missed our mark on the changes between like reactions (0.28 eV off, or about 100% of their mean size). On those molecules ωB97M-V (7%) and CCSD(T) (5%) met our marks. The highest step of one atom's removal didn't predict the measured activation energies of eight whole etches of Si and SiO₂, and missed our mark. Three of those, all by halogens or their atoms, had a stage for which no path to a stable product was found, and the other five were off by 0.8 eV on average (about 80%).", "In a random 44 steps with a whole barrier, a harder search from another seed moved that by a mean 0.04 eV (3%), and lowered no highest saddle by over 0.05 eV, but in two it found only a barrier 0.3 or 0.5 eV (5 or 48%) higher. Of eight with a partial or stray path, it lowered one by 1.05 eV (75% of those barriers' mean). Of 11 with no barrier, it gave a saddle in one. ", "Energies are electronic ones, extrapolated to no smearing, with no zero-point, thermal or entropy terms and no spin–orbit coupling. They hold for this slab and coverage, and the slab's size wasn't varied for this case.", "Only this bond was searched, so the etchant may react more easily at another. "], "doubts": ["Some of these results are doubtful; see the notes after them."], "reacting_bonds": {"mechanism_searched": "A search for the cleavage of just this bond found no path from the whole etchant and surface. So this one asked only for one F–F bond's parting beside it, and the equation tells what followed.", "how_the_search_began": "end on", "bonds_to_break": ["F81–F82"], "pairs_that_the_search_drew_together": ["Si52–F81"]}, "outcome": "No barrier was found along this path. DFT followed it downhill to the reacted state. It starts 0.23 eV below the reactants apart, with the gas's nearest atom 2.9 Å from one of the surface's. That took a rough scan of the bonds' lengths out of a shallow minimum, which rose by no more than 0.01 eV.", "values": [{"quantity": "barrier from the path's start to its end", "definition": "No saddle was found, in r²SCAN+rVV10. The other methods didn't test that.", "eV": {"r²SCAN+rVV10": 0.0}}, {"quantity": "adsorption energy", "definition": "The energy of the path's start less that of the reactants apart. It's negative where the gas binds, before it reacts. Only places near the reacting sites were searched.", "eV": {"r²SCAN+rVV10": -0.23, "HSE06-D3(BJ)": -0.02, "rev-vdW-DF2": -0.17, "RPBE": 0.19}, "agreement": "The slab's 3 methods with dispersion agree on the sign, and span 0.21 eV, or 91% of r²SCAN+rVV10's value. RPBE, without dispersion, has the opposite sign to r²SCAN+rVV10.", "zero_point_term_to_add_eV": {"r²SCAN+rVV10": 0.01}}, {"quantity": "reaction energy", "definition": "The energy of the path's end less that of the reactants apart. It's negative where the step releases energy. The product is the minimum in which this path ends, and may not be the lowest.", "eV": {"r²SCAN+rVV10": -5.91, "HSE06-D3(BJ)": -5.6, "rev-vdW-DF2": -5.64, "RPBE": -4.88}, "agreement": "The slab's 3 methods with dispersion agree on the sign, and span 0.31 eV, or 5% of r²SCAN+rVV10's value. RPBE, without dispersion, has the same sign as r²SCAN+rVV10.", "zero_point_term_to_add_eV": {"r²SCAN+rVV10": 0.05}}], "notes": ["DFT's first path had no barrier, and ended on the surface, before anything left, at -5.91 eV from the reactants apart in r²SCAN+rVV10. It then tried the proposed paths whose products the potential put lower. That gave a path whose saddles and end reach -0.14 eV, and whose end, which may be no minimum or may have reacted further, lies at -6.92 eV. It was less sound or not clearly better, so this record gives the first. The first's end lies at -5.91 eV."], "states": {"about": "All of these are r²SCAN+rVV10's, unless a key names another method. An atom's number is its place in the cell, and a bonded neighbour is any atom within about 1.3 times the sum of the covalent radii, which at a saddle can be a mere contact. Energies count from the surface before the step, with any arriving gas far away. Bader's charges are left out where their basins were doubtful, and on a slab with covalent bonds between like atoms, where their signs can mislead. Löwdin's are on another scale, and are too positive by the electrons that their orbitals miss, as their mean shows. A slab's gap and edges are those of the whole thin slab at its k-points, surface states and underside included, so they aren't the material's own. Those points omit Γ, so they can overstate even the slab's gap, and serve only to compare states. Where a molecule has no bound empty level, its LUMO is a state of its box. The dipole is the whole cell's, and is positive where its positive end is on top.", "in_order": [{"state": "the surface before the step", "is": "a minimum", "bonded_neighbours_Å": {"Si52": "F76 1.60, Si44 2.35, Si43 2.35, Si49 2.42"}, "loewdin_charges_e": {"Si52": 0.69, "mean of all atoms": 0.04}, "gap_eV": {"r²SCAN+rVV10": 1.43, "HSE06-D3(BJ)": 1.87}, "band_edges_from_the_vacuum_eV": {"r²SCAN+rVV10": {"highest_filled": -6.69, "lowest_empty": -5.26}, "HSE06-D3(BJ)": {"highest_filled": -7.06, "lowest_empty": -5.18}}, "dipole_e_Å": -1.0}, {"state": "the arriving gas", "is": "a molecule of F₂", "lengths_Å": {"F81–F82": 1.4}, "bonded_neighbours_Å": {"F81": "F82 1.40", "F82": "F81 1.40"}, "loewdin_charges_e": {"F81": 0.02, "F82": 0.02, "mean of all atoms": 0.02}, "homo_lumo_gap_eV": {"r²SCAN+rVV10": 4.73, "HSE06-D3(BJ)": 7.19}}, {"state": "the path's start", "is": "a minimum", "energy_eV": -0.23, "lengths_Å": {"F81–F82": 1.42, "Si52–F81": 3.39}, "bonded_neighbours_Å": {"Si52": "F76 1.60, Si44 2.36, Si43 2.36, Si49 2.41", "F81": "F82 1.42", "F82": "F81 1.42"}, "loewdin_charges_e": {"Si52": 0.69, "F81": -0.02, "F82": 0.03, "mean of all atoms": 0.04}, "gap_eV": {"r²SCAN+rVV10": 0.45, "HSE06-D3(BJ)": 1.56}, "dipole_e_Å": -0.97}, {"state": "the path's end", "is": "a minimum", "energy_eV": -5.91, "lengths_Å": {"F81–F82": 2.65, "Si52–F81": 3.04}, "bonded_neighbours_Å": {"Si52": "F76 1.60, Si44 2.32, Si43 2.34, Si49 2.41", "F81": "Si51 1.73, Si43 1.85", "F82": "Si42 1.68"}, "loewdin_charges_e": {"Si52": 0.69, "F81": -0.38, "F82": -0.52, "mean of all atoms": 0.05}, "gap_eV": {"r²SCAN+rVV10": 1.37, "HSE06-D3(BJ)": 1.79}, "dipole_e_Å": -1.01, "other_bonds_since_the_reactants": "Si42–F82, Si43–F81 and Si51–F81 formed, and Si43–Si51 parted"}]}, "structures": {"about": "Positions in Å of the reacting groups and the atoms that hold them, with the vacuum along +z. The minima and saddles are r²SCAN+rVV10's. The slab is periodic in its plane, so two bonded atoms may be printed a cell apart.", "the path's start": "Si42 6.86 -1.41 13.73; Si43 4.02 1.41 13.74; Si44 6.74 4.13 13.73; Si49 3.24 4.92 14.98; Si51 2.21 0.49 14.94; Si52 4.95 3.21 14.95; F76 5.35 2.84 16.45; F81 5.41 0.01 15.97; F82 5.46 -0.02 17.39", "the path's end": "Si42 6.61 -1.16 14.24; Si43 4.26 1.60 13.53; Si44 6.82 4.19 13.68; Si49 3.27 4.92 14.99; Si51 1.72 0.33 15.20; Si52 5.06 3.31 14.91; F76 5.40 2.75 16.37; F81 3.36 0.78 14.92; F82 5.76 -0.26 15.37"}, "notes_on_the_results": {"doubts": ["By the path's end, Si43–Si51 parted too. The search didn't ask for that, and the energies include it."]}, "run_times": ["r²SCAN+rVV10 relaxation, with the learned potential PET-MAD choosing the steps, 6 runs (80 to 82 atoms): 45 to 267 s each on 16 vCPUs (AMD EPYC, Intel Xeon).", "r²SCAN+rVV10 single point, with a search for lower electronic states, 11 runs (80 to 82 atoms): 58 to 228 s each on 16 vCPUs (AMD EPYC, Intel Xeon).", "search for the step's paths with the learned potential PET-MAD and D3(BJ), 2 runs (82 atoms): 1,093 to 3,667 s each on 16 vCPUs (AMD EPYC).", "starts for a second search with the learned potential PET-MAD and D3(BJ), 2 runs (82 atoms): 179 to 376 s each on 8 vCPUs (AMD EPYC).", "searches for saddles and their ends with a learned potential, and not DFT, 2 runs (82 atoms): 53 to 130 s each on one shared H100.", "r²SCAN+rVV10 relaxation of a molecule in the DFT code, with the learned potential PET-MAD choosing the steps (2 atoms): 16 s on 8 vCPUs (AMD EPYC).", "r²SCAN+rVV10 single point of a molecule in the DFT code, with a search for lower electronic states (2 atoms): 18 s on 8 vCPUs (AMD EPYC).", "r²SCAN+rVV10 search for saddles and their ends in the DFT code, with the learned potential PET-MAD choosing the steps, 3 runs (82 atoms): 1,986 to 2,289 s each on 16 vCPUs (AMD EPYC, Intel Xeon).", "search for the lowest product with the learned potential PET-MAD and D3(BJ) (82 atoms): 238 s on 16 vCPUs (AMD EPYC).", "rev-vdW-DF2 single point of a molecule in the DFT code, with a search for lower electronic states (2 atoms): 8 s on 8 vCPUs (AMD EPYC).", "RPBE single point of a molecule in the DFT code, with a search for lower electronic states (2 atoms): 5 s on 8 vCPUs (AMD EPYC).", "HSE06-D3(BJ) single point of a molecule in the DFT code, with a search for lower electronic states (2 atoms): 14 s on 8 vCPUs (AMD EPYC).", "ωB97M-V single point of a molecule in the DFT code, with a search for lower electronic states (2 atoms): 33 s on 8 vCPUs (AMD EPYC).", "rev-vdW-DF2 single point, with a search for lower electronic states, 2 runs (80 to 82 atoms): 44 to 54 s each on 16 vCPUs (AMD EPYC).", "RPBE single point, with a search for lower electronic states, 2 runs (80 to 82 atoms): 40 to 129 s each on 16 vCPUs (AMD EPYC, Intel Xeon).", "HSE06-D3(BJ) single point, with a search for lower electronic states, 2 runs (80 to 82 atoms): 14 s each on one H200.", "ωB97M-V single point, with a search for lower electronic states, 2 runs (80 to 82 atoms): 34 to 42 s each on one H200.", "r²SCAN+rVV10 force constants by finite differences in the DFT code, 8 runs (80 to 82 atoms): 615 to 1,132 s each on 16 vCPUs (AMD EPYC 9755, Intel Xeon 6975P-C).", "r²SCAN+rVV10 force constants by finite differences in the DFT code (2 atoms): 20 s on 8 vCPUs (AMD EPYC).", "rev-vdW-DF2 single points on 2 structures in the DFT code, with a search for lower electronic states (82 atoms): 157 s on 16 vCPUs (Intel Xeon).", "RPBE single points on 2 structures in the DFT code, with a search for lower electronic states (82 atoms): 361 s on 16 vCPUs (Intel Xeon).", "HSE06-D3(BJ) single points on 2 structures in the DFT code, with a search for lower electronic states (82 atoms): 34 s on one H200.", "rev-vdW-DF2 single points on 3 structures in the DFT code, with a search for lower electronic states (82 atoms): 170 s on 16 vCPUs (AMD EPYC).", "RPBE single points on 3 structures in the DFT code, with a search for lower electronic states (82 atoms): 144 s on 16 vCPUs (AMD EPYC).", "HSE06-D3(BJ) single points on 3 structures in the DFT code, with a search for lower electronic states (82 atoms): 40 s on one H200.", "search for open lines to the bond with the learned potential PET-MAD and D3(BJ) (82 atoms): 368 s on 16 vCPUs (Intel Xeon).", "search for an intact product with the learned potential PET-MAD and D3(BJ) (82 atoms): 252 s on 16 vCPUs (AMD EPYC)."]}